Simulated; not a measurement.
{"fragment": "I", "formula": "I", "covered_by": "CH3*, 10 in the cell, or 6.8 a nm²", "face": "θ-CuAl₂(001)", "about": "Part of a network of reactions for the thermal atomic layer deposition of CuAl2 on itself. The slab was cut from the crystal at rev-vdW-DF2's lattice (a = 6.044, c = 4.870 Å), and is 7.1 Å thick, with its lowest 55% of atoms held and Al outermost. In rev-vdW-DF2 it had the lowest surface energy of 29 endings of 9 low-index faces that aren't polar, each in its smallest cell, at chemical potentials midway between those of the film's equilibria with its two neighbouring solids. In rev-vdW-DF2's tests of this slab with Cl, CO and an adatom, a finer k-mesh than the energies' moved an energy of adsorption by up to 0.07 eV (5.8%), a wider cell (where the site was the same) by 0.02 eV (1.8%), and more held layers by 0.10 eV (8.0%), where the percentages are of those energies' mean size. The film is taken to be this form of the crystal, though it may grow in another, or be amorphous.", "method": "Plane-wave PAW DFT in our DFT code. rev-vdW-DF2 made the structures and vibrations, from starts that learned potentials proposed, and r²SCAN+rVV10, optB88-vdW and RPBE are single points on those structures. optB88-vdW is close kin to rev-vdW-DF2, so their agreement shows little. RPBE has no dispersion, so it binds large fragments too weakly, to the slab and to each other. A star marks what is adsorbed. Energies are electronic, with no zero-point energy unless they say so. PET-MAD ran with D3 dispersion. The slab is Al64Cu24, with its lowest 48 atoms held, in a cell of 1.46 nm² by 22.5 Å, with a dipole correction. Its k-mesh is 3×3 for structures and 3×3 for energies, which are extrapolated from a Gaussian smearing of 0.2 eV. Each energy had a search for lower electronic states. rev-vdW-DF2's also tested for a magnet, and the other methods have spin only where it found one. In a bond or a structure the slab's atoms are marked (s) and the layer's (l), and z is from the slab's highest atom under the layer alone. Atoms count as bonded within 1.22 times the sum of their covalent radii plus 0.1 Å, and hollows of different stacking aren't told apart. Wavenumbers are with the slab held still, so by the reduced mass the stretch of a bond to one of its atoms is too low, by up to about half where that atom is much the lighter. The layer is held still too, so the stretch of a heavy atom's bond to one of its light atoms can be several times too low. The layer's copies are spectators, and whatever the equation names is added to them. Every structure has that same count, which stay whole on the slab but are arranged anew, and its energy is taken against the layer alone, as its own search arranged it, which needn't be the lowest way. What is added can squeeze the spectators into the rest of a small cell, which can cost more than on a wide face at this coverage. Only a metal atom that is added, bare or in a complex, may bond to spectators, and not if one of its ligands is their like. Any other bond to one counts as another species, and so as another step. Whether such a layer would form, or last at a process's temperature, isn't tested here.", "the_layer_alone_in_rev-vdW-DF2": {"copies_by_their_bonds": {"C to 1 Al": 10}, "it_rebuilds_the_face": "It moves atoms of the slab by up to about 0.9 Å."}, "known_errors": ["Against 9 binding energies of H, O and small molecules on Ru, Rh and Ir, derived from measurements, the mean absolute error was 0.33 eV (29% of the mean size) in rev-vdW-DF2, 0.49 (43%) in r²SCAN+rVV10, 0.33 (29%) in optB88-vdW and 0.29 (25%) in RPBE. In rev-vdW-DF2, all of them were too strong. RPBE's error is mostly that of NH₃ and two alkanes, which it binds too weakly or not at all. In rev-vdW-DF2, 7 differences between them of over 0.2 eV (0.61 on average) were 25% off, and 100% had the right sign. So rev-vdW-DF2 missed our pass mark (0.2 eV and 25%, with differences under 50% off and 85% right in sign). Trends between faces are barely tested. No measured case had a halogen, a precursor or a large ligand, or was on Mo or a compound.", "That check is of clean faces. Among spectators only two values were checked, water's binding among O on Ru and CO's barrier to burning among O on Rh (with 0.44 of a layer, against the measured 0.5), and the mean absolute error was 0.18 eV (20% of the mean size) in rev-vdW-DF2, 0.33 (37%) in r²SCAN+rVV10, 0.18 (21%) in optB88-vdW and 0.27 (30%) in RPBE. These are too few for a pass.", "A lower arrangement may exist. A fragment that is no step's reactant has seldom had such a start.", "Of 161 random states and tops on covered faces, a search twice as long from another seed found one lower by over 0.1 eV for 29 (18%), by 1.12 eV at most, and only a higher one for 25. It found one for 1 of the 2 that had none.", "In 14 random cases with no spin in the narrower cells, VASP's r²SCAN+rVV10 gave the saddles' heights over their two ends within 0.008 eV of this program's on average (1.0% of their mean size), and 0.04 eV at worst."], "search": "The learned potential PET-MAD relaxed 120 starts, and then 64 changes to the lowest. Another learned potential relaxed the lowest again. DFT relaxed 5 of the proposed structures.", "reaction": "I(g) → I*", "its_energy_eV": {"covered": {"rev-vdW-DF2": -2.42, "r²SCAN+rVV10": -2.72, "optB88-vdW": -2.35, "RPBE": -1.5, "range": "1.22 eV, 54% of their mean size (0.37 eV without RPBE)", "signs": "agree"}, "clean": {"rev-vdW-DF2": -2.84, "r²SCAN+rVV10": -2.98, "optB88-vdW": -2.83, "RPBE": -2.38}}, "rise_from_the_clean_face_eV": {"rev-vdW-DF2": 0.43, "r²SCAN+rVV10": 0.26, "optB88-vdW": 0.47, "RPBE": 0.88, "range": "0.62 eV, 122% of their mean size (0.21 eV without RPBE)", "signs": "agree"}, "in_rev-vdW-DF2": {"bonded": "I to 2 Al", "bonded_on_the_clean_face": "I to 2 Al", "bonds_to_the_slab_Å": {"I1–Al(s)": [2.78, 3.04]}, "bader_charge_e": -0.63, "work_function_eV": {"the_layer_alone": 4.59, "with_it": 4.59}, "wavenumbers_cm-1": "32 60 98", "to_the_nearest_spectators_Å": ["I1–H(l) 3.01", "I1–H(l) 3.06", "I1–H(l) 3.60"], "structure_Å": "I1 0.00 0.00 2.12; Al(s) -0.55 -1.29 -0.28; Al(s) 0.32 1.61 -0.44; H(l) -0.01 -3.00 2.30; H(l) 2.80 1.23 2.27; H(l) -0.02 3.60 2.28"}, "notes_on_the_results": {"doubts": ["I*, with the layer, moves an atom of the slab by about 0.95 Å, so it doesn't simply lie on the face as that was cut."]}, "run_times": ["a search for a fragment's layers with the learned potential PET-MAD (168 atoms): 4,429 s on 16 vCPUs (AMD EPYC).", "anneals by molecular dynamics, and relaxations with a learned potential, and not DFT (128 atoms): 102 s on one shared H100.", "relaxations with a learned potential, and not DFT, 2 runs (128 to 129 atoms): 1 s each on one shared H100.", "rev-vdW-DF2 relaxation of a slab in our DFT code, 10 runs (128 to 129 atoms): 74 to 1,007 s each on 16 vCPUs (AMD EPYC, Intel Xeon).", "rev-vdW-DF2 single point on a slab in our DFT code, with a search for lower electronic states, 3 runs (128 to 129 atoms): 64 to 552 s each on 16 vCPUs (AMD EPYC, Intel Xeon).", "a search for a fragment's poses with the learned potential PET-MAD (89 atoms): 42 s on 16 vCPUs (AMD EPYC).", "a search for a fragment's poses among spectators with the learned potential PET-MAD (129 atoms): 786 s on 16 vCPUs (Intel Xeon).", "r²SCAN+rVV10 single point on a slab in our DFT code, with a search for lower electronic states, 2 runs (128 to 129 atoms): 112 to 255 s each on 16 vCPUs (AMD EPYC, Intel Xeon).", "optB88-vdW single point on a slab in our DFT code, with a search for lower electronic states, 2 runs (128 to 129 atoms): 55 to 59 s each on 16 vCPUs (AMD EPYC, Intel Xeon).", "RPBE single point on a slab in our DFT code, with a search for lower electronic states, 2 runs (128 to 129 atoms): 34 to 44 s each on 16 vCPUs (AMD EPYC).", "rev-vdW-DF2 force constants of an adsorbate by finite differences in our DFT code (129 atoms): 522 s on 16 vCPUs (Intel Xeon)."]}